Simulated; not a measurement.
{"formula": "PdSiSb", "space_group": "P2_1/c", "property": "band gap", "method": {"name": "HSE06, without phonons or spin–orbit coupling, but for the values that name the coupling", "program": "dft", "known_error": "In our tests HSE06 closed several narrow gaps, of up to 0.3 eV, and an optical one of 0.75 eV. A zero can also be false where the real crystal has a lower symmetry."}, "caution": "The crystal's structure or ground state is in some doubt; see the notes after the results.", "structure": {"cell": {"a": 6.594, "b": 6.392, "c": 6.468, "beta": 120.42}, "sites": [["Pd", "4e", 0.2138, 0.0137, -0.0046], ["Si", "4e", 0.1528, 0.1406, 0.3169], ["Sb", "4e", 0.3371, 0.6219, 0.1787]], "relaxed_in": "r²SCAN", "starting_structure": "a guess, made by putting other elements into a known structure and scaling its cell"}, "values": {"band_gap_eV": 0.0, "band_gap_with_spin_orbit_eV": 0.0}, "ground_state": {"method": "r²SCAN", "program": "dft", "energy_above_hull_meV_per_atom": 90, "band_gap_eV": 0.0, "band_gap_with_spin_orbit_eV": 0.0, "magnetic_order": "none"}, "notes_on_the_results": {"notes": ["The valence and conduction bands overlap, by at least 0.50 eV.", "When HSE06 is made self-consistent with spin–orbit coupling, any gap is still under 0.05 eV.", "The remaining notes are on the crystal's structure and ground state.", "Another structure of this formula, one built by analogy with a form of PtSiSb, in space group Pbca, lies 13 meV per atom below the crystal."]}, "run_times": {"this_property": ["HSE06 single point with band energies (12 atoms, 72 k-points, bands at 9 k-points): 61 s on 16 vCPUs (Intel Xeon).", "HSE06+SOC single point with band energies (12 atoms, 72 k-points, bands at 2 k-points): 3.3 min on 32 vCPUs (Intel Xeon).", "Together these used 2.0 vCPU-hours."]}}